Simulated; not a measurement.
{"formula": "YPO4", "space_group": "I4_1/amd", "property": "vacancy", "of": {"defect": "O vacancy", "charge": 0}, "method": {"name": "r²SCAN supercell, relaxed in a fixed cell", "program": "dft", "known_error": "In 25 pure metals the vacancy's energy was 0.3 eV from the measured one on average and up to 1.1 eV off, and O's in twelve oxides 0.8 eV and up to 1.9; no alloy or metallic compound was checked, and of magnetic compounds only two oxides, whose O vacancies were 0.3 and 0.9 eV too high."}, "notes": ["It is in a supercell of 96 atoms that repeats every 11.5 Å.", "In the compound the chemical potential of O is at most its element's, and wherever it is lower, the vacancy costs less by as much.", "Only the neutral defect was calculated, though in a crystal with a gap a charged one may cost less.", "The remaining notes are on the crystal's structure and ground state.", "The gap in r²SCAN is typically 20 to 30% too narrow, by our tests."], "caution": "The crystal's structure or ground state is in some doubt; see the notes after the results.", "values": {"formation_energy_with_its_atom_put_in_its_element_eV": 5.3, "the_same_with_no_atom_moved_eV": 5.67, "element_as": "O₂ molecules", "change_of_net_moment_muB": 0.0}, "structure": {"origin_choice": 2, "cell": {"a": 6.904, "c": 6.026}, "sites": [["Y", "4a", 0, 0.75, 0.125], ["P", "4b", 0, 0.25, 0.375], ["O", "16h", 0, 0.0754, 0.2157]], "relaxed_in": "r²SCAN", "starting_structure": "a measured one from the Crystallography Open Database"}, "ground_state": {"method": "r²SCAN", "program": "dft", "energy_above_hull_meV_per_atom": 0, "magnetic_order": "none"}, "notes_on_the_results": {"notes": ["Relaxing moves the nearest atom, P, by 0.16 Å inwards.", "The crystal's gap in r²SCAN is 6.59 eV, and the vacancy leaves 2.0 electrons in it, about 1.4 eV above the valence band. Its empty levels lie down to about 0.3 eV under the conduction band.", "A learned potential (PET-OMat) gave DFT its first guess, and found no other low minimum by pushing the atoms around this vacancy.", "The remaining notes are on the crystal's structure and ground state.", "Learned potentials relaxed some other structures of this formula and put them higher, and DFT didn't calculate them, so one may still be lower."]}, "run_times": {"this_property": ["The learned potential PET-OMat, relaxations of a supercell with a vacancy (95 atoms, 1 defect position): 2.3 min on 16 vCPUs (AMD EPYC).", "r²SCAN relaxation in a fixed cell, 2 runs (4 k-points, 6 steps): 22 s (96 atoms) and 24 s (95 atoms) on 16 vCPUs (AMD EPYC).", "r²SCAN single point, 4 runs (95 atoms): from 14 s (4 k-points) to 44 s (3×3×3 k-mesh) on 16 vCPUs (AMD EPYC), summing to 1.8 min.", "r²SCAN single point, 2 runs (12 atoms): 5 s (32 k-points) and 8 s (6×6×6 k-mesh) on 4 vCPUs (AMD EPYC).", "Together these used 79 vCPU-minutes.", "Its runs, timed or not, include those on the perfect crystal, but not any shared ones behind its element's energy."]}}